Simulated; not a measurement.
{"formula": "ZrTi5Fe6", "space_group": "Cmmm", "property": "Mössbauer parameters", "of": {"nucleus": "57Fe"}, "method": {"name": "r²SCAN", "program": "dft", "known_error": "In our tests its isomer shifts missed 37 measured ones by 0.07 mm/s on average, and its splittings were typically a quarter off, but far more in FeSi, FeP and FeSe and where d orbitals are nearly degenerate."}, "notes": ["The parameters are for atoms at rest. Velocities are for the γ ray of 14.41 keV. The splitting has the sign of eQVzz, for the excited level's tabulated quadrupole moment Q of +160 mb (Stone, IAEA, INDC(NDS)-0833, 2021). A site's number counts its element's sites in the structure's order.", "The isomer shift is against α-iron, at room temperature, from the density at the nucleus by a straight line that is fitted to the measured shifts of 37 sites.", "The remaining notes are on the crystal's structure and ground state.", "r²SCAN puts the magnetic metals Cr, Fe and Co too low in energy beside many of their compounds, so one that has been made can seem unstable, most of all where that element is among its competing phases."], "caution": "Some of these results are doubtful; see the notes after them.", "values": {"sites": {"Fe1": {"isomer_shift_mm_per_s": -0.25, "quadrupole_splitting_mm_per_s": 0.15, "Vzz_1e21_V_per_m2": 0.82, "asymmetry": 0.67, "Vzz_axis": "along a"}, "Fe2": {"isomer_shift_mm_per_s": -0.25, "quadrupole_splitting_mm_per_s": 0.09, "Vzz_1e21_V_per_m2": 0.54, "asymmetry": 0.51, "Vzz_axis": "at 18° to its shortest bond (to Ti)"}}, "mean_isomer_shift_mm_per_s": -0.25}, "structure": {"cell": {"a": 4.208, "b": 12.637, "c": 5.956}, "sites": [["Zr", "2a", 0, 0, 0], ["Ti", "2d", 0, 0, 0.5], ["Ti", "4i", 0, 0.3298, 0], ["Ti", "4j", 0, 0.3331, 0.5], ["Fe", "4l", 0, 0.5, 0.2588], ["Fe", "8n", 0, 0.1698, 0.2543]], "relaxed_in": "r²SCAN", "starting_structure": "a calculated one from the Alexandria database"}, "ground_state": {"method": "r²SCAN", "program": "dft", "energy_above_hull_meV_per_atom": 58, "magnetic_order": "none"}, "notes_on_the_results": {"notes": ["At Fe1, a coarser mesh of k-points changes the quadrupole splitting by 0.01 mm/s.", "At Fe2, a coarser mesh of k-points changes the quadrupole splitting by 0.01 mm/s.", "By Löwdin's projections, Fe1's d orbitals hold 7.00 electrons, and dxy + dx²−y² − (dxz + dyz)/2 − dz² is −0.01, with z along the axis of Vzz; Fe2's d orbitals hold 6.99 electrons, and dxy + dx²−y² − (dxz + dyz)/2 − dz² is −0.01, with z along the axis of Vzz. These counts move charge from anions to cations, so they compare only between sites with like neighbours, and to about 0.03 electron. A positive imbalance makes Vzz more positive, but uneven p orbitals, which aren't counted, often outweigh it."]}, "run_times": {"this_property": ["r²SCAN single point with electric field gradients (12 atoms, 1,200 k-points): 17 s on 16 vCPUs (AMD EPYC).", "r²SCAN single point with electric field gradients (12 atoms, 540 k-points): 46 s on 4 vCPUs (Intel Xeon).", "r²SCAN single point (12 atoms, 540 k-points): 43 s on 4 vCPUs (Intel Xeon).", "Together these used 10 vCPU-minutes."]}}